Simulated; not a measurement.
{"formula": "ErAu", "space_group": "Pm-3m", "property": "relaxed structure and ground state", "method": {"name": "revPBE", "program": "our DFT code", "in_general": "The crystal is relaxed with density functional theory in our DFT code, a plane-wave PAW code, using revPBE, a GGA functional, with spin. DFT starts from a learned potential's guess (PET-MAD or PET-OMat) where that lies near the starting structure, and from the starting structure too where the guess goes far. A few collinear magnetic orders are tried wherever a moment survives, and the relaxation keeps the starting symmetry unless such an order lowers it. All this is at 0 K, for perfectly ordered crystals, without zero-point energy, spin–orbit coupling, a Hubbard U or long-range dispersion forces.", "caveats": ["Holding 4f in the core can leave false steps in formation energy against La and Lu, which keep it in the valence. We haven't measured them in revPBE. A frozen 4f shell overstates the lanthanides' contraction. In our r²SCAN tests against measured cells, insulators' volumes were typically 2% too large with Pr or Nd and 1 to 2% too small with Dy to Tm, against 0.5% too large with Y, La or Lu.", "Our PAW files hold the 4f electrons of Er in the core, as those of a trivalent ion, so its 4f moments and levels are left out unless a method treats that shell by name."]}, "notes": ["Er is calculated as trivalent, with its 4f electrons held in the core, so their moment and levels are left out. Its PAW file is pslibrary's, regenerated by Quantum ESPRESSO 7.5's atomic code with an added f projector that was set by agreement with VASP.", "Holding 4f in the core can leave false steps in formation energy against La and Lu, which keep it in the valence. We haven't measured them in revPBE. A frozen 4f shell overstates the lanthanides' contraction. In our r²SCAN tests against measured cells, insulators' volumes were typically 2% too large with Pr or Nd and 1 to 2% too small with Dy to Tm, against 0.5% too large with Y, La or Lu."], "values": {"volume_Å3_per_atom": 23.22, "density_g_per_cm3": 13.02, "formation_energy_eV_per_atom": -0.881, "band_gap_eV": 0.0, "magnetic_order_without_4f_moments": "none"}, "structure": {"cell": {"a": 3.594}, "sites": [["Er", "1a", 0, 0, 0], ["Au", "1b", 0.5, 0.5, 0.5]], "relaxed_in": "revPBE", "starting_structure": "a measured one from the Crystallography Open Database", "before_relaxation": {"space_group": "Pm-3m", "cell": {"a": 3.535}, "sites": [["Er", "1a", 0, 0, 0], ["Au", "1b", 0.5, 0.5, 0.5]]}}, "measured": ["Measured at an unlisted temperature: a = 3.535 Å (McMasters et al., Journal of the Less Common Metals, 1971; COD 1510124). The relaxed volume is 5.1% larger."], "notes_on_the_results": {"notes": ["Relaxed ErAu: space group Pm-3m, 2 atoms in the primitive cell, 23.22 Å³ per atom, 13.02 g/cm³", "Neighbours: Er has 8 Au at 3.11 Å and 6 Er at 3.59 Å. Au has 8 Er at 3.11 Å and 6 Au at 3.59 Å.", "Formation energy: −0.881 eV per atom, from hcp Er (space group P6_3/mmc) and fcc Au (space group Fm-3m).", "Magnetism: no moments. No lower state came from starting with parallel or opposed spins. Er's 4f moment is left out, since its 4f electrons are held in the core.", "Band gap (revPBE): none, so it is a metal. The density of states at the Fermi level, averaged over about 0.1 eV, is 0.49 per eV per atom."]}, "run_times": {"this_calculation": ["Our DFT code, revPBE single point, 10 runs: from 1 s (2 atoms, 1,372 k-points, light settings) to 7 s (4 atoms, 864 k-points, spin-polarised, light settings) on 4 vCPUs (AMD EPYC), summing to 29 s.", "Our DFT code, revPBE relaxation, 2 runs (2 atoms): 7 s (2,048 k-points, 5 steps) and 7 s (4,394 k-points, 4 steps) on 4 vCPUs (AMD EPYC).", "Our DFT code, revPBE single point with band energies (2 atoms, 11×11×11 k-mesh, bands at 176 k-points): 3 s on 4 vCPUs (AMD EPYC).", "Together these used 3.1 vCPU-minutes."]}}